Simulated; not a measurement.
{"formula": "Ni3In4", "space_group": "C2/m", "property": "relaxed structure and formation energy", "method": {"name": "r²SCAN", "program": "dft", "known_error": "On alloys and other crystals with few anions or none in our tests, it missed measured formation enthalpies by 0.05 eV per atom and volumes by 1.5% on average. Its competing phases and elements may have used any of our builds. Put on one zero, their energies agreed within 0.13 meV per atom in nine of ten, but about one magnetic run in fifty ended in another state."}, "notes": ["A learned potential took the relaxation's first steps, and DFT finished it. No distortion of lower symmetry was looked for, except any that an order of spins or orbitals brings, so the crystal may be unstable against one.", "The hull is built from a list of measured and predicted phases of these elements, in the same method. Most of those were relaxed by a learned potential and then loosely by DFT, which in a few left the potential's cell as it was.", "In our tests the cohesive energies of 22 transition metals missed by 0.4 eV per atom on average, and a compound carries its elements' errors in proportion.", "The states at the Fermi level are averaged over about 0.1 eV.", "A label such as Ni1 counts that element's sites, in the structure's order.", "The formation energy is relative to ferromagnetic fcc Ni and tetragonal In.", "Our list of phases has no other structure of this formula, so none was compared."], "structure": {"cell": {"a": 12.259, "b": 4.154, "c": 5.186, "beta": 108.54}, "sites": [["Ni", "2a", 0, 0, 0], ["Ni", "4i", 0.2129, 0, 0.3364], ["In", "4i", 0.1678, 0, 0.8007], ["In", "4i", 0.4212, 0, 0.7005]], "relaxed_in": "r²SCAN", "before_relaxation": {"source": "a calculated one from the Alexandria database", "space_group": "C2/m", "cell": {"a": 12.317, "b": 4.229, "c": 5.253, "beta": 108.49}, "sites": [["Ni", "2a", 0, 0, 0], ["Ni", "4i", 0.2126, 0, 0.3369], ["In", "4i", 0.168, 0, 0.8002], ["In", "4i", 0.4222, 0, 0.7011]]}}, "values": {"formation_energy_eV_per_atom": -0.134, "energy_above_hull_meV_per_atom": 89, "cohesive_energy_eV_per_atom": 3.5, "band_gap_eV": 0.0, "states_at_fermi_level_per_eV_per_atom": 0.48, "unenhanced_sommerfeld_coefficient_mJ_per_K2_per_mol_of_atoms": 1.14, "density_g_per_cm3": 8.43, "volume_Å3_per_atom": 17.88, "magnetic_order": "none", "dimensions_of_bonding": 3, "is_polar": false, "nearest_neighbours_Å": {"Ni–In": 2.58}, "neighbours": {"Ni1": "6 In (2 at 2.58 and 4 at 2.59 Å) and 2 Ni at 2.64 Å", "Ni2": "7 In at 2.62 to 2.76 Å and 3 Ni (1 at 2.64 and 2 at 2.65 Å)", "In1": "5 Ni at 2.58 to 2.76 Å and 5 In (2 at 3.16, 2 at 3.23 and 1 at 3.31 Å)", "In2": "5 Ni (2 at 2.59, 2 at 2.62 and 1 at 2.65 Å) and 5 In at 3.09 to 3.31 Å"}, "lowest_mixture_of_other_formulas": [{"formula": "Ni2In3", "space_group": "P-3m1", "share_of_atoms": 0.714, "formation_energy_eV_per_atom": -0.223, "structure_is_from": "the Materials Project"}, {"formula": "NiIn", "space_group": "P6/mmm", "share_of_atoms": 0.286, "formation_energy_eV_per_atom": -0.222, "structure_is_from": "the Materials Project"}], "energy_above_that_mixture_meV_per_atom": 89}, "notes_on_the_results": {"notes": ["No lower state came from starting with parallel or opposed spins."]}, "run_times": {"relaxation_and_ground_state": ["The learned potential PET-OMat, first guess at the structure, which DFT may not use (7 atoms): 13 s on 4 vCPUs (AMD EPYC).", "r²SCAN single point, 12 runs: from 8 s (7 atoms, 288 k-points, spin-polarised, light settings) to 45 s (14 atoms, 144 k-points, spin-polarised, light settings) on 4 vCPUs, summing to 3.7 min.", "r²SCAN relaxation, 2 runs (7 atoms, 5 steps): 32 s (768 k-points) and 35 s (315 k-points) on 4 vCPUs.", "r²SCAN single point with band energies (7 atoms, 384 k-points, bands at 524 k-points): 33 s on 4 vCPUs (Intel Xeon 6975P-C).", "Together these used 22 vCPU-minutes."]}}